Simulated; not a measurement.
{"formula": "Cd3Te2Se", "space_group": "Cc", "property": "infrared spectrum", "method": {"name": "r²SCAN+rVV10, from the harmonic vibrations at Γ and the Born charges, with the response to a field in r²SCAN", "program": "dft", "known_error": "In our tests of r²SCAN on 200 measured infrared and Raman lines of 41 crystals, half of the frequencies were within 1.6% and nine in ten within 7%, soft ones worst, but no intensity was compared with a measurement."}, "notes": ["By symmetry, the optical modes are 16A′ + 17A″, seen in both Raman and infrared spectra.", "Only a few kinds of bond are examined in naming a mode's motion, so it may also stretch others.", "The lines are at their harmonic, transverse frequencies. Stability away from Γ wasn't calculated. Intensities are areas, averaged over directions and for a mole of the formula as it's written. A relative one has the largest as 100. Brackets give the direction of the field that is absorbed. Only the main shares of the kinetic energy are given.", "The values leave out spin–orbit coupling.", "The remaining notes are on the crystal's structure and ground state.", "Without spin–orbit coupling, a narrow gap in r²SCAN+rVV10 of a compound of Sb, Te, Hg or Tl can be too wide as well as too narrow.", "With spin–orbit coupling a gap in r²SCAN+rVV10 is usually too narrow, so it needn't be nearer the real one than the gap without."], "structure": {"cell": {"a": 7.808, "b": 13.531, "c": 7.801, "beta": 109.37}, "sites": [["Cd", "4a", 0, 0.0756, 0], ["Cd", "4a", 0.0038, 0.2404, 0.5182], ["Cd", "4a", 0.0236, 0.4164, 0.0196], ["Te", "4a", 0.3831, 0.0846, 0.1373], ["Te", "4a", 0.3844, 0.2533, 0.6368], ["Se", "4a", 0.3839, 0.42, 0.138]], "relaxed_in": "r²SCAN+rVV10", "starting_structure": "a calculated one from the Alexandria database"}, "values": {"infrared_active_lines": 33, "strongest_line_cm-1": 142, "its_intensity_km_per_mol": 162, "total_intensity_km_per_mol": 826, "highest_polar_longitudinal_frequency_cm-1": 191, "lines": [{"frequency_cm-1": 28, "symmetry": "A″ (∥ b)", "relative_intensity": 0, "raman_active": true, "kinetic_energy": "Cd 56%, Te 35%"}, {"frequency_cm-1": 28, "symmetry": "A′ (⊥ b)", "relative_intensity": 0, "raman_active": true, "kinetic_energy": "Cd 56%, Te 35%"}, {"frequency_cm-1": 35, "symmetry": "A′ (⊥ b)", "relative_intensity": 0, "raman_active": true, "kinetic_energy": "Cd 59%, Te 37%"}, {"frequency_cm-1": 37, "symmetry": "A″ (∥ b)", "relative_intensity": 0, "raman_active": true, "kinetic_energy": "Cd 63%, Te 25%"}, {"frequency_cm-1": 41, "symmetry": "A″ (∥ b)", "relative_intensity": 0, "raman_active": true, "kinetic_energy": "Cd 64%, Te 29%"}, {"frequency_cm-1": 41, "symmetry": "A′ (⊥ b)", "relative_intensity": 0, "raman_active": true, "kinetic_energy": "Cd 66%, Te 21%"}, {"frequency_cm-1": 52, "symmetry": "A″ (∥ b)", "relative_intensity": 0, "raman_active": true, "kinetic_energy": "Cd 67%, Te 25%"}, {"frequency_cm-1": 52, "symmetry": "A′ (⊥ b)", "relative_intensity": 0, "raman_active": true, "kinetic_energy": "Cd 66%, Te 25%"}, {"frequency_cm-1": 53, "symmetry": "A″ (∥ b)", "relative_intensity": 0, "raman_active": true, "kinetic_energy": "Cd 69%, Te 24%"}, {"frequency_cm-1": 54, "symmetry": "A′ (⊥ b)", "relative_intensity": 0, "raman_active": true, "kinetic_energy": "Cd 70%, Te 20%"}, {"frequency_cm-1": 111, "symmetry": "A″ (∥ b)", "relative_intensity": 0, "raman_active": true, "kinetic_energy": "Cd 76%, Te 19%"}, {"frequency_cm-1": 112, "symmetry": "A″ (∥ b)", "relative_intensity": 0, "raman_active": true, "kinetic_energy": "Cd 68%, Te 26%"}, {"frequency_cm-1": 112, "symmetry": "A′ (⊥ b)", "relative_intensity": 0, "raman_active": true, "kinetic_energy": "Cd 81%"}, {"frequency_cm-1": 117, "symmetry": "A″ (∥ b)", "relative_intensity": 0, "raman_active": true, "kinetic_energy": "Cd 70%, Te 22%"}, {"frequency_cm-1": 117, "symmetry": "A′ (⊥ b)", "relative_intensity": 0, "raman_active": true, "kinetic_energy": "Cd 72%, Te 18%"}, {"frequency_cm-1": 135, "symmetry": "A′ (⊥ b)", "relative_intensity": 19, "raman_active": true, "kinetic_energy": "Te 66%, Cd 29%", "motion": "stretches Cd–Te"}, {"frequency_cm-1": 138, "symmetry": "A″ (∥ b)", "relative_intensity": 0, "raman_active": true, "kinetic_energy": "Te 63%, Cd 31%", "motion": "stretches Cd–Te"}, {"frequency_cm-1": 140, "symmetry": "A′ (⊥ b)", "relative_intensity": 29, "raman_active": true, "kinetic_energy": "Te 57%, Cd 40%", "motion": "stretches Cd–Te"}, {"frequency_cm-1": 140, "symmetry": "A″ (∥ b)", "relative_intensity": 27, "raman_active": true, "kinetic_energy": "Te 52%, Cd 47%", "motion": "stretches Cd–Te"}, {"frequency_cm-1": 142, "symmetry": "A′ (⊥ b)", "relative_intensity": 100, "raman_active": true, "kinetic_energy": "Cd 50%, Te 50%", "motion": "stretches Cd–Te"}, {"frequency_cm-1": 144, "symmetry": "A″ (∥ b)", "relative_intensity": 74, "raman_active": true, "kinetic_energy": "Te 51%, Cd 47%", "motion": "stretches Cd–Te"}, {"frequency_cm-1": 145, "symmetry": "A′ (⊥ b)", "relative_intensity": 74, "raman_active": true, "kinetic_energy": "Te 51%, Cd 46%", "motion": "stretches Cd–Te"}, {"frequency_cm-1": 148, "symmetry": "A′ (⊥ b)", "relative_intensity": 3, "raman_active": true, "kinetic_energy": "Te 57%, Cd 41%", "motion": "stretches Cd–Te"}, {"frequency_cm-1": 148, "symmetry": "A″ (∥ b)", "relative_intensity": 21, "raman_active": true, "kinetic_energy": "Te 55%, Cd 40%", "motion": "stretches Cd–Te"}, {"frequency_cm-1": 151, "symmetry": "A″ (∥ b)", "relative_intensity": 0, "raman_active": true, "kinetic_energy": "Te 58%, Cd 42%", "motion": "stretches Cd–Te"}, {"frequency_cm-1": 152, "symmetry": "A′ (⊥ b)", "relative_intensity": 6, "raman_active": true, "kinetic_energy": "Te 56%, Cd 39%", "motion": "stretches Cd–Te"}, {"frequency_cm-1": 153, "symmetry": "A″ (∥ b)", "relative_intensity": 2, "raman_active": true, "kinetic_energy": "Te 61%, Cd 36%", "motion": "stretches Cd–Te"}, {"frequency_cm-1": 170, "symmetry": "A′ (⊥ b)", "relative_intensity": 47, "raman_active": true, "kinetic_energy": "Se 66%, Cd 30%", "motion": "stretches Cd–Se"}, {"frequency_cm-1": 171, "symmetry": "A″ (∥ b)", "relative_intensity": 18, "raman_active": true, "kinetic_energy": "Se 74%, Cd 22%", "motion": "stretches Cd–Se"}, {"frequency_cm-1": 177, "symmetry": "A′ (⊥ b)", "relative_intensity": 52, "raman_active": true, "kinetic_energy": "Se 68%, Cd 26%", "motion": "stretches Cd–Se"}, {"frequency_cm-1": 177, "symmetry": "A″ (∥ b)", "relative_intensity": 2, "raman_active": true, "kinetic_energy": "Se 69%, Cd 27%", "motion": "stretches Cd–Se"}, {"frequency_cm-1": 181, "symmetry": "A″ (∥ b)", "relative_intensity": 24, "raman_active": true, "kinetic_energy": "Se 68%, Cd 26%", "motion": "stretches Cd–Se"}, {"frequency_cm-1": 181, "symmetry": "A′ (⊥ b)", "relative_intensity": 7, "raman_active": true, "kinetic_energy": "Se 68%, Cd 27%", "motion": "stretches Cd–Se"}]}, "ground_state": {"method": "r²SCAN+rVV10", "program": "dft", "energy_above_hull_meV_per_atom": 7, "magnetic_order": "none"}, "notes_on_the_results": {"notes": ["The Born charges, as means over directions and each element's atoms, are 2.24 for Cd, −2.11 for Te and −2.49 for Se."]}, "run_times": {"this_property": ["r²SCAN+rVV10 finite-difference Γ-point phonons with their ground state (12 atoms, 4×4×4 k-mesh): 14 s on one H100 GPU.", "r²SCAN DFPT permittivity and Born charges with their ground state (12 atoms, 4×4×4 k-mesh, 6×6×6 k-mesh for the density and further k-points of its own for the field's response): 8.2 min on 16 vCPUs (Intel Xeon).", "Together these used 2.2 vCPU-hours and 14 s of an H100."]}}